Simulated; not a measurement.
{"formula": "Pd5Se", "space_group": "C2/m", "property": "Raman spectrum", "method": {"name": "harmonic modes at Γ, from force constants by perturbation theory in r²SCAN", "program": "The DFT code, with our own scripts for the modes and their symmetries", "known_error": "In our tests on 8 metals, half of 23 measured Raman lines were met within 2.1%, but three were 13 to 15% off."}, "notes": ["The lines' areas aren't calculated.", "The k-points can move a metal's low modes far: in our tests a denser mesh raised one by half in one metal, and made a large imaginary one real in another.", "Wavevectors q are in the reciprocal axes of the conventional cell."], "caution": "Some of these results are doubtful; see the notes after them.", "structure": {"cell": {"a": 9.22, "b": 4.381, "c": 5.435, "beta": 122.8}, "sites": [["Pd", "2a", 0, 0, 0], ["Pd", "4i", 0.3076, 0, 0.6737], ["Pd", "4i", 0.3586, 0, 0.2065], ["Se", "2c", 0, 0, 0.5]], "relaxed_in": "r²SCAN", "starting_structure": "a calculated one from the Alexandria database"}, "values": {"lines_allowed_by_symmetry": 6, "strongest_line_cm-1": null, "strongest_line_percent_of_area": null, "strongest_line_efficiency_1e-9_per_cm_per_sr": null, "total_efficiency_1e-9_per_cm_per_sr": null, "lines": [{"frequency_cm-1": 90, "symmetry": "Ag", "kinetic_energy_and_motion": "Pd 100%"}, {"frequency_cm-1": 98, "symmetry": "Bg", "kinetic_energy_and_motion": "Pd 100%"}, {"frequency_cm-1": 117, "symmetry": "Ag", "kinetic_energy_and_motion": "Pd 100%"}, {"frequency_cm-1": 161, "symmetry": "Ag", "kinetic_energy_and_motion": "Pd 100%"}, {"frequency_cm-1": 182, "symmetry": "Bg", "kinetic_energy_and_motion": "Pd 100%"}, {"frequency_cm-1": 200, "symmetry": "Ag", "kinetic_energy_and_motion": "Pd 100%"}], "optical_modes_by_where_symmetry_allows_them": {"Raman": "4Ag + 2Bg", "infrared": "3Au + 6Bu"}}, "ground_state": {"method": "r²SCAN", "program": "dft", "energy_above_hull_meV_per_atom": 48, "magnetic_order": "none"}, "notes_on_the_results": {"notes": ["In r²SCAN the crystal has no gap, so any laser would be in resonance.", "The lowest frequency is too near zero to tell whether the crystal would distort, since for such a vibration a real one under 20 cm⁻¹ can't be told from an imaginary one.", "An imaginary mode, Bu at 18i cm⁻¹, isn't Raman-active, and so isn't among the lines.", "Its harmonic spectrum, by frozen waves, has a mode of 47i cm⁻¹ at q = (1/2, 1/2, 0), so the crystal may distort at 0 K, and all of this is for the undistorted structure."]}, "run_times": {"this_property": ["r²SCAN DFPT Γ-point phonons with their ground state (6 atoms, 972 k-points): 17 min on 16 vCPUs (Intel Xeon)."]}}